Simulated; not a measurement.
{"formula": "Ca2ZnAsP", "space_group": "Cmc2_1", "property": "dielectric response", "method": {"name": "r²SCAN perturbation theory, at 0 K", "program": "dft", "known_error": "In our tests against measurements, in r²SCAN, electronic permittivities of main-group and closed-shell compounds were typically 4% too high (65 crystals), and static ones under 20 were 4% off (85, mostly measured at room temperature)."}, "notes": ["In our tests on crystals that have gaps under 1.5 eV and no Pb or Bi, the electronic permittivity was up to 40% off.", "The indices and the reflectance, at normal incidence, hold well below the gap and above the vibrations, and the polarisability is by Clausius and Mossotti's relation. A single permittivity is a mean over directions, and the single index and the reflectance follow from the mean electronic permittivity. The principal indices are listed lowest first, and the birefringence is their spread.", "Tensors have x along a and y in the plane of a and b, and a Born tensor is that of the atom at its site's listed position, with a row for each direction of the field. An element's sites are numbered in the structure's order.", "The listed frequencies are harmonic, at Γ and transverse, with each degenerate set given once. Stability away from Γ wasn't calculated.", "The static permittivity is for a cell that keeps its shape, so it leaves out any part from a piezoelectric strain.", "The remaining notes are on the crystal's structure and ground state.", "The gap in r²SCAN is typically 20 to 30% too narrow, by our tests."], "caution": "Some of these results are doubtful; see the notes after them.", "values": {"static_permittivity": 16.6, "electronic_permittivity": 8.8, "ionic_permittivity": 7.75, "refractive_index": 2.97, "principal_refractive_indices": [2.943, 2.951, 3.003], "birefringence": 0.06, "reflectance_below_the_gap": 0.246, "electronic_polarisability_Å3_per_formula_unit": 19.6, "static_permittivity_tensor": [[15.3, 0, 0], [0, 17.6, 0], [0, 0, 16.7]], "electronic_permittivity_tensor": [[9.02, 0, 0], [0, 8.71, 0], [0, 0, 8.66]], "born_charges_e": [{"site": "Ca1", "mean": 2.02, "tensor": [[2.29, 0, 0], [0, 1.46, -0.18], [0, -0.16, 2.3]]}, {"site": "Ca2", "mean": 2.47, "tensor": [[2.28, 0, 0], [0, 3.16, -0.46], [0, -0.56, 1.97]]}, {"site": "Zn", "mean": 1.64, "tensor": [[1.88, 0, 0], [0, 1.44, -0.14], [0, 0.22, 1.59]]}, {"site": "As", "mean": -2.97, "tensor": [[-3.25, 0, 0], [0, -3.1, -0.2], [0, 0.01, -2.58]]}, {"site": "P", "mean": -3.15, "tensor": [[-3.21, 0, 0], [0, -2.96, 0.46], [0, 0.25, -3.28]]}], "infrared_active_frequencies_cm-1": [88, 92, 112, 120, 122, 132, 145, 149, 154, 176, 187, 189, 197, 209, 214, 232, 242, 245, 253, 261, 279, 282], "permittivity_that_each_adds": [0.44, 0.28, 0.0, 0.23, 0.0, 0.03, 0.06, 0.01, 0.13, 0.69, 1.07, 0.26, 0.8, 0.49, 1.01, 0.1, 0.19, 0.25, 0.76, 0.93, 0.02, 0.0], "other_optical_frequencies_cm-1": [97, 137, 182, 214, 232], "highest_polar_longitudinal_frequency_cm-1": 314}, "structure": {"cell": {"a": 4.141, "b": 15.839, "c": 6.933}, "sites": [["Ca", "4a", 0, 0.0289, 0], ["Ca", "4a", 0, 0.1999, 0.3196], ["Zn", "4a", 0, 0.4071, 0.1498], ["As", "4a", 0, 0.1711, 0.7435], ["P", "4a", 0, 0.4391, 0.7925]], "relaxed_in": "r²SCAN", "starting_structure": "a calculated one from the Open Quantum Materials Database"}, "ground_state": {"method": "r²SCAN", "program": "dft", "energy_above_hull_meV_per_atom": 5, "magnetic_order": "none"}, "notes_on_the_results": {"notes": ["The k-mesh may be coarse for the vibrations. It wasn't refined further, since a small error in their forces would change the static permittivity by under 4%.", "The least direct gap is only 1.47 eV in r²SCAN, whose gaps are usually too narrow, so the electronic permittivity and the figures that grow with it may be too large. In our tests r²SCAN's ε∞ was 7% above measurement in GaAs, but 29% in Cu₂O, whose band edge has d states.", "Of the 7.75 that the ions add to the mean permittivity, 1.07 comes from the vibration at 187 cm⁻¹ (kinetic energy 53% As and 39% Zn), 1.01 from that at 214 cm⁻¹ (45% Zn, 42% As and 10% Ca) and 0.93 from that at 261 cm⁻¹ (62% P and 37% Ca). The lowest vibration that adds 0.1 or more is at 88 cm⁻¹ (78% Zn and 19% As), and adds 0.44. The polar vibrations' mean frequency, weighted by what each adds and taken over inverse squares, is 171 cm⁻¹.", "The lowest optical vibration's kinetic energy is 78% Zn and 19% As, and the highest one's 94% P."]}, "run_times": {"this_property": ["r²SCAN DFPT Γ-point phonons, permittivity and Born charges with their ground state (10 atoms, 135 k-points, further k-points of its own for the field's response): 50 s on 16 vCPUs (AMD EPYC)."]}}